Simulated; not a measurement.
{"formula": "C8H17NSSi", "space_group": "P-1", "property": "orbital make-up of the electronic states", "method": {"name": "r²SCAN+rVV10, with Löwdin's projections of the states", "program": "our DFT code", "known_error": "In our tests on 61 crystals, our DFT code and VASP agreed within 0.05 eV on a centre and 1 point on a share nine times in ten, but another choice of orbitals often changes a share by 10 to 60% of itself, and typically moves a centre by 0.1 eV, or by 0.3 for an early metal's d and 0.7 for a metal's p."}, "notes": ["Our DFT code projects the states on free atoms' orbitals, made orthogonal by Löwdin's method, and our own script averages over energy, so counts and shares are approximate.", "A shell's centre is the mean energy of the middle 80% of its filled states, over all its element's atoms, and its marks are the means around their 10% and 90% points. Its count includes its share of the bonds, so a formally empty shell has one too.", "What a shell has below the lowest energy that is counted, as in the 2s bands of N, O and F, is left out, so its count can be short.", "Energies are from the valence-band top, and states are counted down to −12 eV. A shell may have gaps between its marks, so its centre is a mean and needn't be a level. Weight in a distant band can pull a mark far out, and the centre too.", "The shares of the highest filled and the lowest empty state are means over any states that are degenerate with them. Those within 0.3 eV can differ, since a flatter band nearby can outweigh that state.", "The rest of the states lies in shells that aren't named, such as most elements' outer s, or in no orbital, as between the atoms.", "The remaining notes are on the crystal's structure and ground state.", "In a crystal of molecules, the gap in r²SCAN+rVV10 was typically 35 to 45% narrower than by G₀W₀ in our tests."], "structure": {"cell": {"a": 6.269, "b": 6.878, "c": 13.799, "alpha": 92.13, "beta": 99.26, "gamma": 112.98}, "sites": [["N", "2i", 0.1029, 0.3353, 0.1254], ["H", "2i", 0.0815, 0.7797, 0.5199], ["H", "2i", 0.1228, 0.159, 0.5633], ["H", "2i", 0.0823, 0.8892, 0.7864], ["H", "2i", 0.1564, 0.4249, 0.5589], ["H", "2i", 0.1736, 0.4115, 0.3553], ["H", "2i", 0.218, 0.2703, 0.772], ["H", "2i", 0.2064, 0.4424, 0.9199], ["H", "2i", 0.2319, 0.0989, 0.12], ["H", "2i", 0.1722, 0.963, 0.9155], ["H", "2i", 0.2516, 0.772, 0.8592], ["H", "2i", 0.3464, 0.3039, 0.0433], ["H", "2i", 0.3062, 0.158, 0.345], ["H", "2i", 0.4187, 0.5887, 0.3098], ["H", "2i", 0.4129, 0.6067, 0.4372], ["H", "2i", 0.4466, 0.3553, 0.1722], ["H", "2i", 0.489, 0.0519, 0.2981], ["H", "2i", 0.4983, 0.9139, 0.5728], ["Si", "2i", 0.1546, 0.7634, 0.3474], ["C", "2i", 0.0262, 0.2615, 0.5544], ["C", "2i", 0.063, 0.3065, 0.7716], ["C", "2i", 0.0608, 0.4031, 0.8571], ["C", "2i", 0.1337, 0.5376, 0.1244], ["C", "2i", 0.1139, 0.8309, 0.8577], ["C", "2i", 0.2924, 0.2688, 0.1143], ["C", "2i", 0.3042, 0.5753, 0.3633], ["C", "2i", 0.3834, 0.0411, 0.3551], ["S", "2i", 0.3792, 0.7295, 0.1014]], "relaxed_in": "r²SCAN+rVV10", "starting_structure": "a measured one from the Crystallography Open Database"}, "values": {"filled_shells": {"N 2p": {"electrons_per_atom": 2.9, "centre_eV": -5.42, "lower_mark_eV": -8.6, "upper_mark_eV": -0.7}, "H 1s": {"electrons_per_atom": 0.6, "centre_eV": -5.16, "lower_mark_eV": -7.8, "upper_mark_eV": -3.1}, "Si 3p": {"electrons_per_atom": 1.6, "centre_eV": -3.19, "lower_mark_eV": -6.6, "upper_mark_eV": -2.1}, "C 2p": {"electrons_per_atom": 3.2, "centre_eV": -4.78, "lower_mark_eV": -7.8, "upper_mark_eV": -2.1}, "S 3p": {"electrons_per_atom": 4.4, "centre_eV": -1.31, "lower_mark_eV": -4.9, "upper_mark_eV": -0.1}}, "shares_within_0.3_eV_of_the_valence_band_top_percent": {"S 3p": 81, "C 2p": 13, "H 1s": 1, "N 2p": 1, "the rest": 3}, "shares_within_0.3_eV_of_the_conduction_band_bottom_percent": {"C 2p": 51, "S 3p": 16, "N 2p": 16, "H 1s": 9, "Si 3p": 1, "the rest": 8}, "shares_of_the_highest_filled_state_percent": {"S 3p": 82, "C 2p": 14, "H 1s": 1, "the rest": 2}, "shares_of_the_lowest_empty_state_percent": {"C 2p": 49, "S 3p": 16, "N 2p": 15, "H 1s": 11, "Si 3p": 1, "the rest": 8}}, "ground_state": {"method": "r²SCAN+rVV10", "program": "our DFT code", "energy_above_hull_meV_per_atom": 181, "magnetic_order": "none"}, "notes_on_the_results": {"notes": ["The remaining notes are on the crystal's structure and ground state.", "Its volume ends 6% smaller than in the measured structure from which it began. The calculation leaves out thermal and zero-point expansion."]}, "run_times": {"this_property": ["Our DFT code, r²SCAN+rVV10 single point with density of states (56 atoms, 60 k-points, 360-point k-mesh for the density of states): 99 s on 16 vCPUs (AMD EPYC)."]}}